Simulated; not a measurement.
{"formula": "Mg7Zr", "space_group": "Fm-3m", "property": "relaxed structure and formation energy", "method": {"name": "r²SCAN", "program": "dft", "known_error": "On alloys and other crystals with few anions or none in our tests, it missed measured formation enthalpies by 0.05 eV per atom and volumes by 1.5% on average. Its competing phases and elements may have used any of our builds. Put on one zero, their energies agreed within 0.13 meV per atom in nine of ten, but about one magnetic run in fifty ended in another state."}, "notes": ["A learned potential took the relaxation's first steps, and DFT finished it. No distortion of lower symmetry was looked for, except any that an order of spins or orbitals brings, so the crystal may be unstable against one.", "The hull is built from a list of measured and predicted phases of these elements, in the same method. Most of those were relaxed by a learned potential and then loosely by DFT, which in a few left the potential's cell as it was.", "In our tests the cohesive energies of 22 transition metals missed by 0.4 eV per atom on average, and a compound carries its elements' errors in proportion.", "The states at the Fermi level are averaged over about 0.1 eV.", "A label such as Mg1 counts that element's sites, in the structure's order.", "The formation energy is relative to hcp Mg and ω-Zr (lower in r²SCAN than its usual form).", "r²SCAN can give a metal moments that are too large, or that the real one lacks, and can choose the wrong order."], "values": {"formation_energy_eV_per_atom": 0.047, "energy_above_hull_meV_per_atom": 53, "cohesive_energy_eV_per_atom": 2.16, "band_gap_eV": 0.0, "states_at_fermi_level_per_eV_per_atom": 0.58, "unenhanced_sommerfeld_coefficient_mJ_per_K2_per_mol_of_atoms": 1.36, "density_g_per_cm3": 2.4, "volume_Å3_per_atom": 22.59, "magnetic_order": "ferromagnetic", "kind_of_order_is_decided_in_this_method": true, "net_moment_μB_per_formula_unit": 1.24, "dimensions_of_bonding": 3, "is_polar": false, "nearest_neighbours_Å": {"Mg–Mg": 3.17, "Mg–Zr": 3.17}, "neighbours": {"Mg1": "12 Mg at 3.17 Å [cuboctahedron]", "Mg2": "10 Mg at 3.17 Å and 2 Zr at 3.17 Å [cuboctahedron]", "Zr": "12 Mg at 3.17 Å [cuboctahedron]"}, "lowest_mixture_of_other_formulas": [{"formula": "Mg", "share_of_atoms": 0.75}, {"formula": "MgZr", "space_group": "P4/nmm", "share_of_atoms": 0.25, "formation_energy_eV_per_atom": -0.023, "structure_is_from": "OQMD"}], "energy_above_that_mixture_meV_per_atom": 53}, "structure": {"cell": {"a": 8.974}, "sites": [["Mg", "4a", 0, 0, 0], ["Mg", "24d", 0, 0.25, 0.25], ["Zr", "4b", 0.5, 0.5, 0.5]], "relaxed_in": "r²SCAN", "before_relaxation": {"source": "a calculated one from the Alexandria database", "space_group": "Fm-3m", "cell": {"a": 9.01}, "sites": [["Mg", "4a", 0, 0, 0], ["Mg", "24d", 0, 0.25, 0.25], ["Zr", "4b", 0.5, 0.5, 0.5]]}}, "notes_on_the_results": {"notes": ["Another structure of this formula, one from Alexandria in space group I4/mmm, lies 34 meV per atom below the crystal. That structure has a formation energy of 0.013 eV per atom and 22.2 Å³ per atom, and is listed with 8 atoms in its primitive cell. On its own mesh of k-points, that structure's gap is zero in r²SCAN."]}, "run_times": {"relaxation_and_ground_state": ["The learned potential PET-MAD, first guess at the structure, which DFT may not use (8 atoms): 12 s on 4 vCPUs (AMD EPYC).", "r²SCAN single point, 6 runs: from 7 s (8 atoms, 6×6×6 k-mesh, light settings) to 35 s (16 atoms, 108 k-points, spin-polarised, light settings) on 4 vCPUs (Intel Xeon), summing to 96 s.", "r²SCAN single point, 3 runs (spin-polarised): from 8 s (16 atoms, 108 k-points, light settings) to 28 s (32 atoms, 64 k-points, light settings) on 16 vCPUs (Intel Xeon), summing to 56 s.", "r²SCAN relaxation, 3 runs (spin-polarised, 4 steps): from 8 s (8 atoms, 6×6×6 k-mesh) to 72 s (32 atoms, 100 k-points) on 16 vCPUs (Intel Xeon), summing to 96 s.", "r²SCAN single point with band energies (8 atoms, 8×8×8 k-mesh, bands at 68 k-points, spin-polarised): 11 s on 16 vCPUs (Intel Xeon).", "Together these used 51 vCPU-minutes."]}}